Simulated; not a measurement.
{"formula": "BaPd2SnSb", "space_group": "P2_1/m", "property": "optical response and colour of a metal", "method": {"name": "r²SCAN", "program": "dft", "known_error": "In our tests on 21 metals, its reflectance near 633 nm missed the measured one by 4 percentage points in the median, but by 19 to 28 in copper, TiN and AuAl₂, and in an earlier test by 38 in VN."}, "notes": ["The spectrum is that of independent particles, without local fields or spin–orbit coupling. The free electrons' damping isn't calculated, but taken as 0.1 eV. The transitions between bands are smeared by 0.1 eV, and their lifetimes, which would smooth peaks and dips, are left out.", "A reflectance is a flat surface's at normal incidence, and the colour is that of its mirror reflection in daylight. They and ε are means over polarisations. The film is free-standing and has that mean ε, and the sunlight is AM1.5G. The sphere is far smaller than the wavelength, and a value for a range is a mean over photon energy. The dip is the lowest clear local minimum from 390 to 750 nm, and its place is only rough.", "The lowest plasmon is taken as the first energy at which ε₁ rises through zero with an ε₂ under 2, or under 5 if that zero is sharp. The strongest peak of energy loss can lie far higher. Over 8 eV ε₁ often grazes zero, so the plasmon can be many eV wide, and another zero could have counted. Its energy hasn't been tested against measurement."], "structure": {"cell": {"a": 4.73, "b": 4.713, "c": 10.936, "beta": 90.69}, "sites": [["Ba", "2e", 0.2449, 0.25, 0.243], ["Pd", "2e", 0.2538, 0.25, 0.6275], ["Pd", "2e", 0.7823, 0.25, 0.0008], ["Sn", "2e", 0.7507, 0.25, 0.5001], ["Sb", "2e", 0.2695, 0.25, 0.8777]], "relaxed_in": "r²SCAN", "starting_structure": "a calculated one from the Open Quantum Materials Database"}, "values": {"unscreened_plasma_energy_of_free_electrons_eV": 4.53, "least_unscreened_plasma_energy_over_polarisations_eV": 3.33, "polarisation_of_plasmon_and_onset": "in the direction in which the crystal conducts best", "lowest_plasmon_eV": 11.79, "interband_onset_eV": null, "reflectance_percent": {"450 nm": 25, "550 nm": 56, "633 nm": 64, "650 nm": 64}, "permittivity_at_633_nm": {"ε1": -7.3, "ε2": 8.7}, "dip_in_reflectance": {"wavelength_nm": 460, "reflectance_percent": 24}, "interband_ε2": {"0.5 eV": 53, "0.75 eV": 33, "1 eV": 25, "1.25 eV": 19, "1.5 eV": 16, "2 eV": 7.9, "3 eV": 5.4, "5 eV": 7.1}, "plasmonic_quality_−ε1/ε2_at_633_nm": 0.84, "colour_CIELAB": {"L*": 78, "a*": 1, "b*": 35, "C*": 35}, "sunlight_absorbed_by_an_opaque_piece_percent": 40, "daylight_through_a_10_nm_film_percent": 54, "width_of_hyperbolic_range_eV": 0.0, "absorption_of_a_small_sphere_in_water_um2_per_um3": {"400 to 700 nm": 32, "700 to 1350 nm": 6.5}, "mean_interband_ε2_from_800_to_2500_nm": 27}, "ground_state": {"method": "r²SCAN", "program": "dft", "energy_above_hull_meV_per_atom": 0, "magnetic_order": "none"}, "notes_on_the_results": {"notes": ["The free electrons' plasma energy is 4.53 eV (5.0 along a, 5.0 along b and 3.3 along c). The plasmon is given for light polarised in the direction in which the crystal conducts best. That polarisation's ε₁ first rises through zero at 2.64 eV, but with an ε₂ of 5.1 that is too damped to count as a plasmon. The lowest zero that is sharp, or has little loss, is the plasmon at 11.79 eV.", "Up to 8 eV, the mean ε₂ of the transitions between bands has a local peak of 8.0 at 3.8 eV. For light polarised in the direction in which the crystal conducts best, the ε₂ of the transitions between bands is already over 1 at 0.3 eV, the lowest energy that is looked at, so no onset is given. A clear window, in which it stays under 1 just above the plasmon, is looked for only where the plasmon lies under 5 eV.", "At 633 nm, by axis, ε is −8.1 + 5.7i at 10° from c, −7.0 + 11i along b and −6.8 + 9.7i nearly perpendicular to the bc plane. Depending on the polarisation, the reflectance runs from 60 to 71%, a contrast of 10 points by the unrounded values.", "Between 0.5 and 5 eV, a small sphere of it in water absorbs with its most prominent peak at 2.32 eV, where its cross-section for each volume is 55 μm² per μm³ and ε is −2.5 + 2.6i for the polarisation that absorbs most. The sphere's plasmon needs ε₁ near −3.5 and a small ε₂.", "From 5.05 eV to 6.23 eV, ε₁ is negative for one polarisation and positive for another, and that is the widest of several such stretches. But to count as hyperbolic it has to be larger in size than ε₂ in both, and no such range is 0.05 eV wide. Within that stretch it comes nearest at 5.80 eV, where ε is −1.1 + 6.1i at 5° from c and 0.65 + 5.6i nearly perpendicular to the bc plane."]}, "run_times": {"this_property": ["r²SCAN single point with independent-particle optics (10 atoms, 252 k-points, 126-point k-mesh for the optics, 176 bands, k·p interpolation between the k-points): 38 s on 16 vCPUs (AMD EPYC)."]}}